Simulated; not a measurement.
{"formula": "Cm3Re2O10", "space_group": "C2/m", "property": "electric field gradients and quadrupole couplings", "method": {"name": "r²SCAN", "program": "dft", "known_error": "In our tests on 74 crystals, none a known magnet or with a U, 83 quadrupole couplings lay typically 10% from the measured ones, but small ones can be far off, and in four salts with nearly degenerate d orbitals Fe's Mössbauer splittings were mostly 1.6 to 3 times too large."}, "notes": ["The gradients are for atoms at rest. Vzz is the tensor's principal value of largest size. A coupling is the size of eQVzz/h, for the isotope's tabulated quadrupole moment Q (Stone, IAEA, INDC(NDS)-0833, 2021). A site's number counts its element's sites in the structure's order. The gradients are calculated with harder PAW data than usual, which can change the gradients at elements other than Re by about a tenth.", "Spin–orbit coupling is left out, which can move the gradients at and beside Cm and Re. In our tests it moved some heavy elements' by next to nothing, and Bi's in Bi₂Se₃ by over half.", "The gradients are those of the magnetic state, whose order, uneven filling of the orbitals or slight distortion can give a site a gradient or an asymmetry that the structure's symmetry forbids. Where it makes a site's atoms differ, the largest is given. An NQR line leaves out the hyperfine field of that order, which would split it.", "The remaining notes are on the crystal's structure and ground state.", "Nearly all the compounds of Cm from which the hull is built are copies of like elements' compounds, so a missing competing phase is likelier than usual.", "r²SCAN can choose the wrong magnetic order, or give one to a crystal that really has none."], "caution": "Some of these results are doubtful; see the notes after them.", "values": {"sites": {"Cm1": {"Vzz_1e21_V_per_m2": null}, "Cm2": {"Vzz_1e21_V_per_m2": null}, "Re": {"Vzz_1e21_V_per_m2": 14.9, "asymmetry": 0.06, "Vzz_axis": "at 84° to its shortest bond (to O)", "isotope": "187Re", "quadrupole_coupling_size_MHz": 697, "highest_NQR_line_MHz": 209}, "O1": {"Vzz_1e21_V_per_m2": -4.73, "asymmetry": 0.88, "isotope": "17O", "quadrupole_coupling_size_MHz": 2.93, "highest_NQR_line_MHz": 0.791}, "O2": {"Vzz_1e21_V_per_m2": 5.47, "asymmetry": 0.13, "isotope": "17O", "quadrupole_coupling_size_MHz": 3.38, "highest_NQR_line_MHz": 1.01}, "O3": {"Vzz_1e21_V_per_m2": -3.59, "asymmetry": 0.37, "isotope": "17O", "quadrupole_coupling_size_MHz": 2.22, "highest_NQR_line_MHz": 0.649}, "O4": {"Vzz_1e21_V_per_m2": 2.74, "asymmetry": 0.93, "isotope": "17O", "quadrupole_coupling_size_MHz": 1.69, "highest_NQR_line_MHz": 0.453}}}, "structure": {"cell": {"a": 7.744, "b": 7.657, "c": 7.084, "beta": 114.83}, "sites": [["Cm", "2a", 0, 0, 0], ["Cm", "4h", 0, 0.2563, 0.5], ["Re", "4i", 0.3664, 0, 0.8245], ["O", "4i", 0.0923, 0, 0.7176], ["O", "4i", 0.3327, 0, 0.5295], ["O", "4i", 0.348, 0, 0.0925], ["O", "8j", 0.1348, 0.2587, 0.2157]], "relaxed_in": "r²SCAN", "starting_structure": "a guess, made by putting other elements into another crystal's structure, with its cell estimated from like compounds, by learned potentials and a fit to DFT's volumes"}, "ground_state": {"method": "r²SCAN", "program": "dft", "energy_above_hull_meV_per_atom": 10, "magnetic_order": "antiferromagnetic"}, "notes_on_the_results": {"notes": ["In 10²¹ V/m², Vzz comes out as −22.9 (asymmetry 0.81) at Cm1 and −60.4 (asymmetry 0.46) at Cm2. That isn't given as a value, since the f shell may be partly filled, and this calculation can't be relied on for which of its orbitals are filled.", "By Löwdin's projections, Re's d orbitals hold 4.78 electrons, and dxy + dx²−y² − (dxz + dyz)/2 − dz² is +0.04, with z along the axis of Vzz. These counts move charge from anions to cations, so they compare only between sites with like neighbours, and to about 0.03 electron. A positive imbalance makes Vzz more positive, but uneven p orbitals, which aren't counted, often outweigh it.", "Where the asymmetry is near 1, Vzz's sign and axis say little.", "The remaining notes are on the crystal's structure and ground state.", "The ground state's band edges weren't searched for again with spin–orbit coupling, so its gap with that may be too wide.", "In r²SCAN, a gap as narrow as this crystal's is often half the real one, or less."]}, "run_times": {"this_property": ["r²SCAN single point with electric field gradients (30 atoms, 5×5×5 k-mesh, spin-polarised, 800 eV cutoff): 5.7 min on 16 vCPUs (Intel Xeon).", "r²SCAN single point (30 atoms, 5×5×5 k-mesh, spin-polarised): 2.8 min on 16 vCPUs (Intel Xeon).", "Together these used 2.3 vCPU-hours."]}}